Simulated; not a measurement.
{"formula": "LaYAuGa", "space_group": "F-43m", "property": "optical response and colour of a metal", "method": {"name": "r²SCAN", "program": "dft", "known_error": "In our tests on 21 metals, its reflectance near 633 nm missed the measured one by 4 percentage points in the median, but by 19 to 28 in copper, TiN and AuAl₂, and in an earlier test by 38 in VN."}, "notes": ["The spectrum is that of independent particles, without local fields or spin–orbit coupling. The free electrons' damping isn't calculated, but taken as 0.1 eV. The transitions between bands are smeared by 0.1 eV, and their lifetimes, which would smooth peaks and dips, are left out.", "A reflectance is a flat surface's at normal incidence, and the colour is that of its mirror reflection in daylight. They and ε are means over polarisations. The film is free-standing and has that mean ε, and the sunlight is AM1.5G. The sphere is far smaller than the wavelength, and a value for a range is a mean over photon energy. The dip is the lowest clear local minimum from 390 to 750 nm, and its place is only rough.", "r²SCAN puts the filled d bands of Au too high, so any transitions from them begin too low, in a true metal by some tenths of an eV. r²SCAN misplaces the f levels of La, so the transitions from or to them are unreliable.", "The lowest plasmon is taken as the first energy at which ε₁ rises through zero with an ε₂ under 2, or under 5 if that zero is sharp. The strongest peak of energy loss can lie far higher. Over 8 eV ε₁ often grazes zero, so the plasmon can be many eV wide, and another zero could have counted. Its energy hasn't been tested against measurement."], "values": {"unscreened_plasma_energy_of_free_electrons_eV": 3.25, "lowest_plasmon_eV": 12.2, "interband_onset_eV": null, "reflectance_percent": {"450 nm": 57, "550 nm": 57, "633 nm": 51, "650 nm": 51}, "permittivity_at_633_nm": {"ε1": 0.1, "ε2": 17}, "dip_in_reflectance": {"wavelength_nm": 620, "reflectance_percent": 51}, "interband_ε2": {"0.5 eV": 86, "0.75 eV": 46, "1 eV": 26, "1.25 eV": 27, "1.5 eV": 24, "2 eV": 17, "3 eV": 8.6, "5 eV": 7.4}, "colour_CIELAB": {"L*": 79, "a*": -5, "b*": -1, "C*": 5}, "sunlight_absorbed_by_an_opaque_piece_percent": 41, "daylight_through_a_10_nm_film_percent": 24, "absorption_of_a_small_sphere_in_water_um2_per_um3": {"400 to 700 nm": 20, "700 to 1350 nm": 6.1}, "mean_interband_ε2_from_800_to_2500_nm": 39}, "structure": {"cell": {"a": 7.398}, "sites": [["La", "4a", 0, 0, 0], ["Y", "4b", 0.5, 0.5, 0.5], ["Au", "4c", 0.25, 0.25, 0.25], ["Ga", "4d", 0.75, 0.75, 0.75]], "relaxed_in": "r²SCAN", "starting_structure": "a calculated one from the Alexandria database"}, "ground_state": {"method": "r²SCAN", "program": "dft", "energy_above_hull_meV_per_atom": 115, "magnetic_order": "none"}, "notes_on_the_results": {"notes": ["The mean ε₁ first rises through zero at 0.42 eV, but with an ε₂ of 79 that is too damped to count as a plasmon. The lowest zero that is sharp, or has little loss, is the plasmon at 12.20 eV.", "Up to 8 eV, the mean ε₂ of the transitions between bands has local peaks of 8.4 at 6.1 eV and 4.2 at 7.4 eV. It is already over 1 at 0.3 eV, the lowest energy that is looked at, so no onset is given. A clear window, in which it stays under 1 just above the plasmon, is looked for only where the plasmon lies under 5 eV.", "Between 0.5 and 5 eV, a small sphere of it in water absorbs with its most prominent peak at 4.04 eV, where its cross-section for each volume is 59 μm² per μm³ and ε is −0.67 + 5.9i. The sphere's plasmon needs ε₁ near −3.5 and a small ε₂."]}, "run_times": {"this_property": ["r²SCAN single point with independent-particle optics (4 atoms, 9×9×9 k-mesh, 74 bands, k·p interpolation between the k-points): 46 s on 4 vCPUs (Intel Xeon)."]}}